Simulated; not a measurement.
{"formula": "BaZn(SeO4)2", "space_group": "R-3", "property": "elastic stiffness", "method": {"name": "r²SCAN, from the stresses under strains of about 1% with the atoms relaxed, at 0 K", "program": "dft", "known_error": "In our tests of r²SCAN on semiconductors and insulators without moments, the bulk modulus was typically 6% from the measured one (167 crystals), and the shear modulus 4%, mostly too high (57)."}, "notes": ["The constants are the independent ones, in Voigt's notation, with x along a and y in the plane of a and b.", "The first three moduli are a polycrystal's, as Hill's means of Reuss's and Voigt's bounds, and they give the sound speeds and the Debye temperature. The hydrostatic bulk modulus is a single crystal's, in the limit of zero pressure. The minimum conductivity is Cahill's estimate of what vibrations alone would carry in the same solid fully disordered, at high temperature, and isn't the crystal's.", "An elastically stable crystal can still have unstable vibrations.", "The remaining notes are on the crystal's structure and ground state.", "The gap in r²SCAN is typically 20 to 30% too narrow, by our tests."], "structure": {"cell": {"a": 5.031, "c": 22.607}, "sites": [["Ba", "3a", 0, 0, 0], ["Zn", "3b", 0, 0, 0.5], ["Se", "6c", 0, 0, 0.2415], ["O", "6c", 0, 0, 0.3146], ["O", "18f", 0.013, 0.3567, 0.8882]], "relaxed_in": "r²SCAN", "starting_structure": "a calculated one from the Alexandria database"}, "values": {"bulk_modulus_GPa": 54.1, "shear_modulus_GPa": 29.8, "young_modulus_GPa": 75.6, "poisson_ratio": 0.27, "elastically_stable": true, "elastic_constants_GPa": {"C11": 112, "C12": 39.3, "C13": 36.2, "C33": 61.6, "C44": 32.2, "C14": 10.3, "C15": -1.7}, "density_g_per_cm3": 4.91, "hydrostatic_bulk_modulus_GPa": 51.6, "bulk_modulus_bounds_GPa": [51.6, 56.6], "shear_modulus_bounds_GPa": [27.9, 31.8], "universal_anisotropy_index": 0.79, "bulk_over_shear_modulus": 1.81, "young_moduli_along_x_y_z_GPa": [82.2, 82.2, 44.3], "linear_compressibilities_along_x_y_z_per_TPa": [3.79, 3.79, 11.8], "longitudinal_sound_speed_km_per_s": 4.37, "transverse_sound_speed_km_per_s": 2.46, "mean_sound_speed_km_per_s": 2.74, "debye_temperature_K": 341, "minimum_lattice_thermal_conductivity_W_per_m_K": 0.9}, "ground_state": {"method": "r²SCAN", "program": "dft", "energy_above_hull_meV_per_atom": 23, "magnetic_order": "none"}, "run_times": {"this_property": ["r²SCAN relaxation in a fixed cell for the elastic constants, 5 runs (12 atoms, 108 k-points): from 5 s (2 steps) to 13 s (5 steps) on 16 vCPUs (AMD EPYC), summing to 52 s."]}}